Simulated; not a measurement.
{"material": "amorphous SiO₂/largely crystalline HfO₂ with an oxide layer of Ga, at 3.6×10¹⁴ cations/cm²", "family": "thinner and thicker dipole layers between amorphous silica and largely crystalline hafnia", "design": {"dopant": "Ga", "codopant": null, "share": 50, "cations": 4}, "added_cations_1e14_per_cm2": {"Ga": 3.63}, "method": "Learned potentials made this structure. NEP89 quenched the two films, and PET-MAD relaxed them, and then, with every mass set to 25 u, melted the middle of the stack at 5000 K, held it at 3200 K for 4.5 ps, cooled it to 1400 K in 9 ps and then to 100 K, and relaxed it. r²SCAN at 500 eV (PAW, Γ point, dipole correction) then relaxed it for up to 12 steps, towards 0.12 eV/Å. Atoms tagged 0 stayed where the potentials put them, and those tagged 2 moved as one body. The undoped stacks' and crystalline oxides' values were calculated beforehand in the DFT code, with the same PAW files. A threshold shift is the vacuum step of a blank, which is the same stack with a layer of HfO₂, less this stack's. The blank's layer has as many cations as this one. What HSE06 adds to the blank is taken from a blank with eight. No cell was tested for whether bonds still join the silica to the hafnia.", "check_against_measurements": "At this dose the method failed its check. With La, Al and Y, mean shifts from the blank were 0.165 V off, where predicting no shift gives 0.166, though the three came out in the measured order. From the stack with no layer, which wasn't the check's zero, they were 0.05 V off. The measured values were interpolated or scaled from other doses, and the other elements and quantities are unchecked at this one. No measured shift was compared for Ga.", "limits": "There is no silicon channel, gate metal or fixed charge, and the layer was put at the interface by hand. The potentials have no explicit long-range electrostatics. PET-MAD's energies favour large dipoles more than r²SCAN's do, so it probably exaggerates differences between layers. The slab's free faces can set its gap. The melt's height is fixed by an assumed volume for each oxide, which the added thickness mostly repeats.", "note": "This is one small glass. Its step scatters from glass to glass by 0.6 to 1.2 V, depending on the layer, so only the mean of many is a prediction. A state's shares are as the DFT code divides it among the atoms, and another division would give other shares.", "zero_of_the_shifts": "The blank only adds HfO₂ to HfO₂, which should shift nothing, yet its vacuum step lies 0.21 ± 0.05 V from that of the stack with no layer, for an unknown cause. So the zero of these shifts is unsure by about that much, and those from the blank were mostly more negative than the measured ones.", "threshold_shift_of_all_cells_V": {"mean": 0.1, "standard_error": 0.074, "cells": 126, "mean_from_the_stack_with_no_layer": 0.311}, "r2SCAN": {"vacuum_step_hafnia_less_silica_eV": -0.85, "slab_gap_eV": 3.821, "highest_filled_state_shares": {"O": 0.94, "Si": 0.01, "Hf": 0.0, "Ga": 0.05}, "lowest_empty_state_shares": {"O": 0.48, "Si": 0.01, "Hf": 0.49, "Ga": 0.02}, "threshold_shift_V": -1.141, "largest_force_left_eV_per_angstrom": 0.116, "dopants": {"Ga": {"effective_coordination_number": 3.72, "oxygen_bond_angstrom": 1.834, "share_of_its_oxygens_on_Si": 0.5, "share_of_its_oxygens_on_Hf": 0.5}}, "Si_O_Si_bridges": 44, "oxygens_on_one_Si": 8, "O_O_bonds": 0}, "structure_from_the_learned_potentials": {"cell_angstrom": [10.5, 10.5, 28.0], "elements": "O O O Si O O O Si Si Si O O O O Si O O O O O O O O O O Si Si O O O Si Si O Si O O Si O O O Si Si Si O Si O O Si O O O O O O O O Si O Si O O Si Si O Si O Si Si O Si O O O Hf O O Hf O O Hf O O O Hf O O Hf Hf Hf O O Hf Hf O O O Hf Hf O O O O O O O Hf O Hf Hf Hf O O O O O O O Hf O O Hf O O Hf O Hf O O O Hf Hf O Hf O O O O O O O O Hf Hf O O O O Ga O O O Ga Ga Ga", "tags": "1001110110101101100000101001101011100010000010100111001000101100001101112212211111121222211122112122221221111212122211112211211111112121122221211111111111", "positions_angstrom": [[7.986, 9.415, 15.036], [8.244, 7.063, 5.291], [1.873, 1.411, 7.11], [2.163, 4.609, 10.816], [1.92, 4.538, 12.392], [2.159, 6.139, 10.288], [1.326, 9.439, 7.379], [6.554, 6.347, 10.699], [10.267, 2.834, 9.716], [7.905, 9.722, 8.586], [9.749, 0.219, 13.364], [9.821, 8.393, 6.569], [7.407, 7.641, 11.153], [2.695, 1.569, 17.516], [4.308, 3.884, 6.499], [1.417, 0.25, 11.991], [5.903, 3.108, 10.324], [9.495, 9.501, 8.916], [7.973, 9.884, 5.376], [5.726, 4.216, 5.776], [7.394, 2.097, 5.643], [3.8, 10.243, 7.604], [10.058, 1.689, 10.871], [7.485, 3.846, 7.692], [7.206, 5.839, 9.317], [7.238, 3.66, 6.08], [0.405, 1.994, 6.859], [1.172, 3.573, 10.022], [6.851, 5.172, 11.811], [1.698, 5.361, 7.846], [4.386, 7.811, 11.983], [2.68, 9.256, 8.227], [3.657, 4.117, 10.537], [1.77, 9.363, 11.247], [7.668, 9.881, 12.43], [7.784, 0.582, 7.705], [1.443, 4.853, 6.315], [3.001, 4.612, 5.805], [9.241, 4.916, 13.971], [8.394, 4.509, 5.301], [8.338, 4.94, 8.55], [3.43, 1.327, 7.5], [1.965, 6.646, 8.785], [0.536, 7.417, 8.842], [6.838, 9.152, 11.294], [4.382, 4.26, 8.103], [9.199, 4.103, 9.66], [0.031, 8.687, 7.972], [7.431, 8.528, 7.548], [2.266, 9.674, 9.742], [2.918, 8.428, 11.88], [5.314, 9.123, 11.769], [0.649, 3.451, 6.223], [0.347, 5.81, 5.512], [6.989, 9.892, 9.879], [4.195, 2.248, 6.412], [9.213, 5.822, 5.827], [9.158, 5.789, 7.454], [6.576, 3.478, 11.785], [9.852, 1.128, 5.979], [5.187, 8.164, 16.277], [0.096, 1.122, 12.316], [8.248, 0.815, 6.152], [3.086, 7.684, 8.166], [8.273, 8.459, 6.132], [10.147, 2.132, 8.255], [0.002, 7.322, 12.426], [4.485, 3.294, 9.463], [3.798, 1.894, 8.972], [8.708, 9.517, 13.599], [0.382, 8.522, 11.404], [4.98, 6.761, 10.83], [9.241, 1.059, 20.433], [5.317, 9.895, 21.134], [8.828, 4.646, 16.365], [4.043, 2.753, 22.332], [5.516, 6.216, 20.821], [0.132, 10.1, 18.419], [9.587, 7.938, 20.069], [4.638, 4.407, 18.232], [6.756, 5.87, 14.951], [6.738, 4.264, 17.71], [0.47, 2.413, 13.272], [2.937, 7.778, 22.078], [5.176, 9.45, 19.025], [1.149, 4.429, 20.639], [5.41, 2.683, 20.791], [7.87, 1.016, 21.97], [0.479, 6.425, 20.621], [9.301, 7.96, 13.483], [4.762, 4.527, 16.067], [6.855, 3.992, 15.755], [2.696, 4.432, 21.941], [3.498, 9.733, 22.527], [9.009, 3.902, 20.108], [5.024, 6.308, 18.609], [0.078, 2.627, 20.898], [4.387, 0.667, 18.299], [6.116, 8.164, 21.623], [6.965, 6.003, 22.319], [3.903, 4.336, 20.296], [6.431, 4.401, 20.414], [2.846, 6.838, 16.062], [8.831, 9.537, 21.932], [1.242, 8.374, 21.169], [1.243, 5.87, 17.344], [10.275, 5.676, 18.661], [9.835, 3.235, 15.047], [8.236, 5.47, 18.515], [8.092, 7.638, 21.493], [5.823, 3.103, 13.168], [9.239, 2.686, 22.451], [0.128, 7.026, 16.066], [1.566, 2.762, 22.504], [1.667, 6.187, 22.382], [1.221, 0.77, 20.963], [5.725, 0.736, 16.863], [6.094, 9.849, 15.607], [0.591, 1.866, 16.064], [7.355, 6.701, 19.828], [10.328, 9.866, 20.37], [3.97, 7.806, 20.42], [2.994, 9.648, 17.661], [4.772, 6.495, 15.275], [6.254, 0.073, 22.709], [8.767, 6.53, 15.43], [8.018, 2.487, 15.197], [1.201, 7.003, 13.432], [8.06, 6.935, 17.162], [3.844, 7.962, 18.356], [2.316, 3.03, 16.214], [3.265, 2.593, 14.55], [8.003, 4.329, 21.817], [1.346, 9.511, 15.332], [6.534, 0.954, 20.405], [2.674, 4.382, 17.702], [0.941, 4.402, 15.77], [6.764, 2.768, 22.3], [9.395, 6.062, 21.829], [3.92, 0.956, 20.456], [4.122, 6.044, 22.34], [1.288, 0.072, 16.957], [2.796, 1.152, 22.102], [5.036, 2.537, 18.732], [3.49, 1.835, 12.051], [5.215, 0.173, 14.15], [2.073, 7.003, 18.781], [4.631, 1.688, 13.415], [9.871, 6.119, 11.559], [8.15, 3.114, 11.958], [4.529, 7.107, 13.436], [1.518, 7.766, 15.027], [8.891, 4.768, 12.192], [2.314, 2.868, 12.935]]}, "structure_after_r2SCAN": {"cell_angstrom": [10.5, 10.5, 28.0], "elements": "O O O Si O O O Si Si Si O O O O Si O O O O O O O O O O Si Si O O O Si Si O Si O O Si O O O Si Si Si O Si O O Si O O O O O O O O Si O Si O O Si Si O Si O Si Si O Si O O O Hf O O Hf O O Hf O O O Hf O O Hf Hf Hf O O Hf Hf O O O Hf Hf O O O O O O O Hf O Hf Hf Hf O O O O O O O Hf O O Hf O O Hf O Hf O O O Hf Hf O Hf O O O O O O O O Hf Hf O O O O Ga O O O Ga Ga Ga", "tags": "1001110110101101100000101001101011100010000010100111001000101100001101112212211111121222211122112122221221111212122211112211211111112121122221211111111111", "positions_angstrom": [[8.005, 9.465, 15.044], [8.244, 7.063, 5.291], [1.873, 1.411, 7.11], [2.178, 4.597, 10.822], [1.95, 4.522, 12.396], [2.161, 6.124, 10.283], [1.326, 9.439, 7.379], [6.538, 6.359, 10.698], [10.271, 2.842, 9.715], [7.905, 9.722, 8.586], [9.744, 0.245, 13.358], [9.821, 8.393, 6.569], [7.382, 7.654, 11.168], [2.916, 1.725, 17.508], [4.308, 3.884, 6.499], [1.406, 0.262, 11.983], [5.932, 3.112, 10.279], [9.495, 9.501, 8.916], [7.973, 9.884, 5.376], [5.726, 4.216, 5.776], [7.394, 2.097, 5.643], [3.8, 10.243, 7.604], [10.052, 1.707, 10.876], [7.485, 3.846, 7.692], [7.215, 5.846, 9.324], [7.238, 3.66, 6.08], [0.405, 1.994, 6.859], [1.186, 3.563, 10.027], [6.807, 5.183, 11.812], [1.698, 5.361, 7.846], [4.399, 7.852, 11.968], [2.68, 9.256, 8.227], [3.675, 4.105, 10.543], [1.772, 9.376, 11.249], [7.648, 9.891, 12.44], [7.784, 0.582, 7.705], [1.443, 4.853, 6.315], [3.001, 4.612, 5.805], [9.327, 4.949, 14.008], [8.394, 4.509, 5.301], [8.338, 4.94, 8.55], [3.43, 1.327, 7.5], [1.965, 6.646, 8.785], [0.536, 7.417, 8.842], [6.828, 9.171, 11.291], [4.382, 4.26, 8.103], [9.224, 4.118, 9.636], [0.031, 8.687, 7.972], [7.431, 8.528, 7.548], [2.273, 9.676, 9.744], [2.916, 8.443, 11.901], [5.29, 9.181, 11.714], [0.649, 3.451, 6.223], [0.347, 5.81, 5.512], [7.002, 9.909, 9.879], [4.195, 2.248, 6.412], [9.213, 5.822, 5.827], [9.158, 5.789, 7.454], [6.596, 3.484, 11.745], [9.852, 1.128, 5.979], [5.284, 8.189, 16.316], [0.1, 1.15, 12.322], [8.248, 0.815, 6.152], [3.086, 7.684, 8.166], [8.273, 8.459, 6.132], [10.147, 2.132, 8.255], [-0.002, 7.349, 12.422], [4.496, 3.29, 9.457], [3.798, 1.894, 8.972], [8.705, 9.55, 13.597], [0.385, 8.534, 11.385], [4.967, 6.796, 10.807], [9.485, 1.234, 20.482], [5.561, 10.071, 21.183], [8.968, 4.734, 16.431], [4.287, 2.928, 22.38], [5.76, 6.391, 20.87], [0.437, 10.271, 18.468], [9.833, 8.122, 20.123], [4.77, 4.568, 18.3], [6.868, 5.918, 15.01], [6.87, 4.443, 17.773], [0.496, 2.429, 13.283], [3.181, 7.954, 22.127], [5.406, 9.636, 19.061], [1.393, 4.604, 20.687], [5.654, 2.858, 20.84], [8.115, 1.191, 22.018], [0.723, 6.6, 20.67], [9.308, 8.001, 13.48], [4.855, 4.57, 16.101], [6.981, 4.061, 15.86], [2.941, 4.607, 21.99], [3.742, 9.909, 22.575], [9.245, 4.064, 20.158], [5.234, 6.453, 18.664], [0.322, 2.802, 20.947], [4.593, 0.852, 18.334], [6.36, 8.34, 21.672], [7.209, 6.179, 22.368], [4.147, 4.511, 20.344], [6.675, 4.577, 20.463], [2.942, 6.84, 15.938], [9.075, 9.712, 21.98], [1.486, 8.549, 21.217], [1.422, 6.027, 17.37], [10.464, 5.857, 18.702], [9.979, 3.313, 15.135], [8.419, 5.604, 18.567], [8.336, 7.813, 21.542], [5.861, 3.032, 13.099], [9.483, 2.861, 22.5], [0.239, 7.132, 16.08], [1.81, 2.937, 22.552], [1.911, 6.362, 22.431], [1.465, 0.945, 21.012], [5.89, 0.88, 16.856], [6.148, 9.911, 15.664], [0.798, 1.979, 16.09], [7.601, 6.87, 19.875], [10.572, 10.041, 20.419], [4.214, 7.981, 20.469], [3.259, 9.805, 17.65], [4.868, 6.543, 15.259], [6.498, 0.248, 22.758], [8.886, 6.601, 15.468], [8.16, 2.575, 15.284], [1.196, 7.033, 13.423], [8.206, 7.043, 17.193], [4.105, 8.134, 18.411], [2.51, 3.197, 16.225], [3.349, 2.649, 14.523], [8.247, 4.505, 21.865], [1.552, 9.573, 15.354], [6.778, 1.13, 20.454], [2.81, 4.518, 17.769], [1.069, 4.509, 15.831], [7.008, 2.944, 22.348], [9.639, 6.237, 21.878], [4.164, 1.132, 20.504], [4.366, 6.219, 22.389], [1.534, 0.194, 16.95], [3.04, 1.327, 22.151], [5.247, 2.708, 18.777], [3.495, 1.772, 12.049], [5.243, 0.163, 14.19], [2.315, 7.179, 18.751], [4.656, 1.662, 13.405], [9.849, 6.145, 11.571], [8.18, 3.169, 11.921], [4.634, 7.178, 13.424], [1.608, 7.828, 14.983], [8.892, 4.807, 12.259], [2.348, 2.842, 12.932]]}, "run_times": ["melt and quench of 2 cells with the learned potential PET-MAD, 64 runs (154 atoms): 1,950 to 4,652 s each on 4 vCPUs (AMD EPYC, Intel Xeon).", "r²SCAN relaxation, 128 runs (154 atoms): 86 to 663 s each on 16 vCPUs (AMD EPYC, Intel Xeon).", "HSE06 single point, 4 runs (154 atoms): 330 to 685 s each on 16 vCPUs (AMD EPYC, Intel Xeon)."]}